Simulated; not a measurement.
{"formula": "Tl3PbCl5", "space_group": "P4_1", "property": "large polarons", "method": {"name": "r²SCAN+rVV10, by Fröhlich's model and Feynman's solution of it, from the band masses, the Born charges and the vibrations at Γ, with the response to a field in r²SCAN", "program": "dft", "known_error": "In our tests on six simple semiconductors and halides, the electrons' coupling lay within 20% of the value that follows from measurements in five (listed by Devreese, arXiv:cond-mat/0004497) and was half of it in CuCl (whose measured phonon we took from memory), and holes, edges of d or f bands and compounds of Pb, Bi or Po weren't tested."}, "notes": ["Spin–orbit coupling is left out. Where an edge is made of the levels of Tl or Pb, other than s levels, it can change that carrier's mass severalfold, and the other values change with the mass.", "Masses are in electron masses, at the polar phonons' energy from each band edge, and α is the Fröhlich coupling. The model leaves out short-range forces, which can trap a carrier whatever its α.", "Here k is in the reciprocal vectors of the cell that is given.", "The remaining notes are on the crystal's structure and ground state.", "Without spin–orbit coupling, the gap in r²SCAN+rVV10 of a halide of Tl or Pb is typically about 10% too narrow.", "With spin–orbit coupling a gap in r²SCAN+rVV10 is usually too narrow, so it needn't be nearer the real one than the gap without."], "caution": "Some of these results are doubtful; see the notes after them.", "values": {"electron_frohlich_coupling": 4.71, "electron_polaron_binding_meV": 99, "electron_polaron_mass_m_e": 3.3, "hole_frohlich_coupling": 6.91, "hole_polaron_binding_meV": null, "hole_polaron_mass_m_e": null, "mean_longitudinal_polar_phonon_meV": 20}, "structure": {"cell": {"a": 8.372, "c": 14.654}, "sites": [["Tl", "4a", -0.0007, 0.1819, 0], ["Tl", "4a", 0.1245, 0.3194, 0.5804], ["Tl", "4a", 0.1835, 0.3679, 0.2694], ["Pb", "4a", 0.2975, 0.5025, 0.8446], ["Cl", "4a", 0.0154, 0.3348, 0.7988], ["Cl", "4a", 0.0385, 0.8055, 0.9018], ["Cl", "4a", 0.1762, 0.6515, 0.6716], ["Cl", "4a", 0.1914, 0.4846, 0.0526], ["Cl", "4a", 0.3664, 0.5182, 0.4555]], "relaxed_in": "r²SCAN+rVV10", "starting_structure": "a measured one from the Crystallography Open Database"}, "ground_state": {"method": "r²SCAN+rVV10", "program": "dft", "energy_above_hull_meV_per_atom": 5, "magnetic_order": "none"}, "notes_on_the_results": {"notes": ["ε∞ is 4.59 and ε₀ is 29.3, and 1/ε∞ − 1/ε₀, as a mean over directions, is 0.183. The longitudinal polar modes that screen most lie between 12 and 25 meV.", "Electrons, at M: the conductivity mass is 0.83, and α uses ⟨√m⟩² = 0.91. Summed over the polar modes, α is 4.71, and with a mean phonon of 20 meV the length √(ħ/2mω) is 14.6 Å. The polaron is bound by 99.3 meV, and its mass is 3.3. With the band's anisotropy, the coupling adds to the polaron's mass, to first order, as α = 5.47 would in a round band. By direction and band, the masses run from about 0.42 to 1.7 or more, so one mass stands for them only roughly.", "Holes, at a point near k = (0.4, 0.33, 0): the conductivity mass is 1.8, and α uses ⟨√m⟩² = 2.0. Summed over the polar modes, α is 6.91, and with a mean phonon of 20 meV the length √(ħ/2mω) is 9.9 Å. The polaron is bound by 157 meV, and its mass is 39. With the band's anisotropy, the coupling adds to the polaron's mass, to first order, as α = 8.75 would in a round band. By direction and band, the masses run from about 0.83 to 9.0 or more, so one mass stands for them only roughly. The polaron's binding and mass count as no value, since so strongly coupled a carrier may well trap itself and hop, which a large polaron's model doesn't describe.", "Each band within 0.12 eV of an edge is calculated out to 0.4 Å⁻¹ from it, and interpolated smoothly between the calculated directions. The conductivity mass is from the carriers' mean squared speed in those bands, by Boltzmann's weights. Their kT is set to two fifths of the phonons' energy, so that a parabolic band's current would be carried at that energy.", "For the coupling and the range of masses, a band is taken as a parabola in each direction, which understates α and the polaron's mass where it flattens further out. Where it doesn't reach the phonons' energy, the parabola is fitted where it comes nearest to that, and is rough. In the coupling, a split-off band counts by its Boltzmann factor at 300 K, or is left out if it's over 0.04 eV away and flat in some direction. A polaron's mass is the conductivity mass times the factor that Feynman's whole solution gives for the ellipsoid that best fits its band.", "The lowest vibration at Γ, at 16 cm⁻¹, is too near zero to tell whether the crystal would distort.", "The remaining notes are on the crystal's structure and ground state.", "Another structure of this formula, one from the Materials Project in space group P2_12_12_1, lies 5 meV per atom below the crystal.", "The ground state's band edges weren't searched for again with spin–orbit coupling, so its gap with that may be too wide."]}, "run_times": {"this_property": ["r²SCAN+rVV10 finite-difference Γ-point phonons with their ground state (36 atoms, 8 k-points): 7.6 min on 16 vCPUs (Intel Xeon).", "r²SCAN DFPT permittivity and Born charges with their ground state (36 atoms, 8 k-points, further k-points of its own for the field's response): 22 s on 16 vCPUs (AMD EPYC).", "r²SCAN+rVV10 single point with band energies, 2 runs (36 atoms, 8 k-points): 53 s (bands at 49 k-points) and 2.4 min (bands at 197 k-points) on 16 vCPUs (AMD EPYC).", "r²SCAN+rVV10 single point with band energies (36 atoms, 8 k-points, bands at 1 k-point): 15 s on 4 vCPUs (AMD EPYC).", "Together these used 3.0 vCPU-hours."]}}